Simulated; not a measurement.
{"formula": "CoB", "space_group": "Pnma", "property": "relaxed structure and ground state", "method": {"name": "AM05", "program": "VASP 6.6.1", "in_general": "The crystal is relaxed with density functional theory in VASP, a plane-wave PAW code, using AM05, a GGA functional, with spin. DFT starts from a learned potential's guess (PET-MAD or PET-OMat) where that lies near the starting structure, and from the starting structure too where the guess goes far. A few collinear magnetic orders are tried wherever a moment survives, and the relaxation keeps the starting symmetry unless such an order lowers it. All this is at 0 K, for perfectly ordered crystals, without zero-point energy, spin–orbit coupling, a Hubbard U or long-range dispersion forces. VASP gives the energies, forces and stresses, and our own optimiser moves the atoms and the cell, with the stress corrected for the finite cutoff."}, "values": {"volume_Å3_per_atom": 7.49, "density_g_per_cm3": 7.73, "formation_energy_eV_per_atom": -0.505, "band_gap_eV": 0.0, "magnetic_order": "none"}, "structure": {"cell": {"a": 5.062, "b": 3.048, "c": 3.882}, "sites": [["Co", "4c", 0.1766, 0.25, 0.129], ["B", "4c", 0.0328, 0.25, 0.6266]], "relaxed_in": "AM05", "starting_structure": "a measured one from the Crystallography Open Database", "before_relaxation": {"space_group": "Pnma", "cell": {"a": 5.243, "b": 3.037, "c": 3.948}, "sites": [["Co", "4c", 0.18, 0.25, 0.125], ["B", "4c", 0.037, 0.25, 0.64]]}}, "measured": ["Measured at an unlisted temperature: a = 5.243 Å, b = 3.037 Å and c = 3.948 Å (Wyckoff, Crystal Structures, volume 1, 1963; COD 9008945). The relaxed volume is 4.7% smaller. In the measured cell, the relaxed fractional coordinates put every atom within 0.06 Å of its measured place."], "notes_on_the_results": {"notes": ["Relaxed CoB: space group Pnma, 8 atoms in the primitive cell, 7.49 Å³ per atom, 7.73 g/cm³", "Neighbours: Co has 7 B (2 at 2.06, 3 at 2.08 and 2 at 2.12 Å) and 8 Co (2 at 2.55, 4 at 2.58 and 2 at 2.70 Å). B has 2 B at 1.84 Å (112° apart) and 7 Co (2 at 2.06, 3 at 2.08 and 2 at 2.12 Å).", "Formation energy: −0.505 eV per atom, from ferromagnetic hcp Co (space group P6_3/mmc) and α-rhombohedral B (space group R-3m).", "Magnetism: no moments. No lower state came from starting with parallel or opposed spins.", "Band gap (AM05): none, as the valence and conduction bands overlap, by at least 0.18 eV. The density of states at the Fermi level, averaged over about 0.1 eV, is 0.09 per eV per atom."]}, "run_times": {"this_calculation": ["VASP, AM05 single point, 8 runs (8 atoms): from 17 s (384 k-points, light settings) to 53 s (756 k-points) on 16 vCPUs, summing to 4.4 min.", "VASP, AM05 single point, 2 runs (16 atoms, spin-polarised, light settings): 75 s (200 k-points) and 97 s (192 k-points) on 32 vCPUs.", "The learned potential PET-OMat, finite-difference Hessian to precondition DFT's relaxation, 2 runs (8 atoms): 8 s each on 4 vCPUs (Intel Xeon).", "VASP, AM05 relaxation, 2 runs (8 atoms): 1.9 min (756 k-points, 3 steps) and 1.9 min (320 k-points, 4 steps) on 16 vCPUs (AMD EPYC).", "VASP, AM05 single point with band energies (8 atoms, 756 k-points, bands at 1,324 k-points): 5.1 min on 16 vCPUs (AMD EPYC).", "Together these used 5.1 vCPU-hours."]}}